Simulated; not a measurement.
{"formula": "YCo2Zn9", "space_group": "I4_1/amd", "property": "orbital make-up of the electronic states", "method": {"name": "r²SCAN, with Löwdin's projections of the states", "program": "our DFT code", "known_error": "In our tests on 61 crystals, our DFT code and VASP agreed within 0.05 eV on a centre and 1 point on a share nine times in ten, but another choice of orbitals often changes a share by 10 to 60% of itself, and typically moves a centre by 0.1 eV, or by 0.3 for an early metal's d and 0.7 for a metal's p."}, "notes": ["Our DFT code projects the states on free atoms' orbitals, made orthogonal by Löwdin's method, and our own script averages over energy, so counts and shares are approximate.", "A shell's centre is the mean energy of the middle 80% of its filled states, over all its element's atoms, and its marks are the means around their 10% and 90% points. Its count includes its share of the bonds, so a formally empty shell has one too.", "In our tests against measurement (in arXiv:1505.05245 and arXiv:2007.11150), r²SCAN put the d states of Zn and Cd 1.6 to 3.2 eV too high.", "Energies are from the Fermi level, and states are counted down to −12 eV, or −17 for Y 4d and Zn 3d. A shell may have gaps between its marks, so its centre is a mean and needn't be a level. Weight in a distant band can pull a mark far out, and the centre too.", "Densities of states are of both spins, and are converged to about 5%, except beside narrow peaks and in dips. Those at the Fermi level are averaged over about 0.1 eV, so beside a steep edge they take in its tail.", "The d shell of Y is wide enough to take in part of the neighbours' states, so its weight in the filled states and at the Fermi level can be too high.", "The remaining notes are on the crystal's structure and ground state.", "r²SCAN puts the magnetic metals Cr, Fe and Co too low in energy beside many of their compounds, so one that has been made can seem unstable, most of all where that element is among its competing phases.", "r²SCAN can give a metal moments that are too large, or that the real one lacks, and can choose the wrong order."], "caution": "Some of these results are doubtful; see the notes after them.", "values": {"filled_shells": {"Y 4d": {"electrons_per_atom": 2.8, "centre_eV": -2.14, "lower_mark_eV": -6.6, "upper_mark_eV": -0.3}, "Co 3d": {"electrons_per_atom": 8.0, "centre_eV": -2.17, "lower_mark_eV": -3.8, "upper_mark_eV": -0.7}, "Zn 3d": {"electrons_per_atom": 10.0, "centre_eV": -7.57, "lower_mark_eV": -8.2, "upper_mark_eV": -7.0}}, "states_at_the_fermi_level_per_eV_per_atom": 0.35, "mean_states_per_eV_per_atom_in_ranges_from_the_fermi_level": {"−1.5 to 0 eV": 0.57, "−0.3 to 0 eV": 0.47, "0 to 0.3 eV": 0.36, "0 to 1.5 eV": 0.36}, "shares_at_the_fermi_level_percent": {"Co 3d": 41, "Y 4d": 18, "Zn 3d": 2, "the rest": 40}, "states_at_the_fermi_level_per_eV_per_atom_of_its_element": {"Y 4d": 0.75, "Co 3d": 0.86, "Zn 3d": 0.009}}, "structure": {"origin_choice": 2, "cell": {"a": 10.292, "c": 6.663}, "sites": [["Y", "4a", 0, 0.75, 0.125], ["Co", "8d", 0, 0, 0.5], ["Zn", "4b", 0, 0.25, 0.375], ["Zn", "32i", 0.1217, 0.0447, 0.1856]], "relaxed_in": "r²SCAN", "starting_structure": "a calculated one from the Alexandria database"}, "ground_state": {"method": "r²SCAN", "program": "our DFT code", "energy_above_hull_meV_per_atom": 54, "magnetic_order": "antiferromagnetic"}, "notes_on_the_results": {"notes": ["Within 1.5 eV of the Fermi level the density of states, per eV and atom and averaged over about 0.1 eV, is highest (0.86) at −1.20 eV. Within 1.5 eV of the Fermi level it is lowest (0.25) at the upper end of that range.", "The rest of the states lies in shells that aren't named, such as most elements' outer s, or in no orbital, as between the atoms. At the Fermi level it is so large that the named shells are a poor description. Most metals' empty p shells aren't projected on, so their neighbours' counts and shares take in part of that weight."]}, "run_times": {"this_property": ["Our DFT code, r²SCAN single point with density of states (24 atoms, 7×7×7 k-mesh, 12×12×12 k-mesh for the density of states, spin-polarised): 13 min on 16 vCPUs (Intel Xeon)."]}}